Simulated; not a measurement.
{"formula": "Li2MgNpS4", "space_group": "P2/m", "property": "band gap", "method": {"name": "HSE06, without phonons or spin–orbit coupling", "program": "dft", "known_error": "We have no test on such magnets, and in our tests on four magnetic dioxides of actinides HSE06 missed the measured gap by 0.3 eV on average."}, "notes": ["Whether the gap is direct is judged in the zone of the magnetic cell, which is twice as large as the crystal's primitive cell and folds its bands.", "Spin–orbit coupling, which is left out, splits a partly filled f shell, and may change this gap markedly.", "The remaining notes are on the crystal's structure and ground state.", "A partly filled 5f shell has several states in r²SCAN, and a calculation can end in one that is up to 0.1 eV per atom above the lowest, with another gap and another ranking of the magnetic orders.", "The ground state's moments on neptunium are the spins alone, without the orbital moments that spin–orbit coupling brings. The real moments on neptunium, and their order, may be quite different, or they may vanish.", "r²SCAN puts the filled 5f levels of neptunium too high and the empty ones too low, so the real gap may be much wider than r²SCAN's.", "r²SCAN can choose the wrong magnetic order, or give one to a crystal that really has none."], "values": {"band_gap_eV": 2.52, "gap_type": "indirect", "least_direct_gap_eV": 2.57, "band_gap_with_spin_orbit_eV": null}, "structure": {"cell": {"a": 6.502, "b": 3.869, "c": 6.497, "beta": 108.89}, "sites": [["Li", "1a", 0, 0, 0], ["Li", "1e", 0.5, 0.5, 0], ["Mg", "1f", 0, 0.5, 0.5], ["Np", "1g", 0.5, 0, 0.5], ["S", "2m", 0.2404, 0, 0.7394], ["S", "2n", 0.2475, 0.5, 0.2492]], "relaxed_in": "r²SCAN", "starting_structure": "a calculated one from the Alexandria database"}, "ground_state": {"method": "r²SCAN", "program": "dft", "energy_above_hull_meV_per_atom": 5, "band_gap_eV": 1.21, "band_gap_with_spin_orbit_eV": 1.11, "magnetic_order": "antiferromagnetic"}, "notes_on_the_results": {"notes": ["HSE06 with spin–orbit coupling isn't set up here for magnets. The change that the coupling makes in r²SCAN would leave a gap of 2.43 eV, but what it does to this partly filled shell there needn't hold in HSE06."]}, "run_times": {"this_property": ["HSE06 single point with band energies, with its SCF unconverged, 2 runs (16 atoms, 30 k-points, bands at 10 k-points, spin-polarised): 79 s to 1.8 min each on 16 vCPUs (Intel Xeon).", "PBEsol+U single point, 3 runs (16 atoms, 8 k-points, spin-polarised): 11 to 77 s each on 4 vCPUs (Intel Xeon), summing to 1.8 min.", "PBEsol+U search for the lowest filling of the orbitals (16 atoms, 8 k-points, spin-polarised, light settings): 3.4 min on 4 vCPUs (Intel Xeon).", "HSE06 single point with band energies (16 atoms, 30 k-points, bands at 10 k-points, spin-polarised): 9.5 min on 16 vCPUs (Intel Xeon).", "Together these used 3.7 vCPU-hours."]}}